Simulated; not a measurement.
{"material": "amorphous C₅₁H₂₈Si₂₁ at 2.037 g/cm³", "family": "covalent amorphous films", "design": {"base": "C", "second": "H", "second_percent": 28, "third": "Si", "third_percent": 21, "fourth": null, "fourth_percent": 0, "packing": 82}, "nominal_atomic_percent": {"C": 51.0, "H": 28.0, "Si": 21.0}, "method": "Learned potentials (NEPs) cooled 6 melts of about 123 atoms (starting temperature 3800 to 4000 K) at 8.3 to 8.8 K/ps, at the design's density. Of several coolings of each, the amorphous one of lowest energy was annealed by the learned potential PET-MAD. The amorphous ones were 5 from NEP89. r²SCAN+rVV10 then relaxed each glass's atoms at 0 K. Springs hindered gas molecules from forming while it was hot, and where there is Si they also hinder any O from bonding to C or H. The density is an input. So fast a quench leaves far more dangling bonds than a real film has, and the composition may really crystallise or unmix. VASP then calculated the cells in r²SCAN+rVV10 at one k-point, without spin. A cell counts as relaxed if no force is over 0.15 eV/Å. A learned potential proposes how the ions follow a strain or a field, and directions in which it slides are pinned. That can leave one cell's modulus a fifth too high. The moduli are Voigt's averages, an upper bound. Neighbours are counted within 0.4 Å of the sum of their covalent radii but not across four-membered rings, and their means are over the atoms other than hydrogen. The mean bond length averages each kind of bond's median, and leaves out bonds to hydrogen. The formation energy is from the elements' crystals and molecules, whose runs had their own cutoff and k-meshes, with no correction. The electrons' responses are plain r²SCAN's. The spectrum is of independent electrons on a finer mesh, with the empty bands raised by HSE06's shift. The index is at 633 nm, from ε∞ in a finite field, with that spectrum's dispersion. A defect's absorption can pull a cell's index below √ε∞.", "check_against_measurements": {"summary": "Against measurements on deposited films, at their measured densities, this method's mean error, and its root-mean-square error in a change, were: Young's modulus 15% high and 31% (9 cases, and 4 with no value); index 31% high and 76% (10 cases, and 7 with no value); dielectric constant κ 4% low and 23% (13 cases, and 1 with no value). Over amorphous materials of all sorts, they were 1% high and 2% for 50 bond lengths, and 1% high and 13% for 53 coordination numbers. The index did no better than predicting no change. No formation energy or thermal conductivity was compared.", "properties": {"Young's modulus": {"bar": "missed, with an error in a change of 31%, against a bar of 22% and 143% for predicting no change", "least_change_taken_as_resolved": "37%"}, "dielectric constant κ": {"bar": "missed, with an error in a change of 23%, against a bar of 15% and 40% for predicting no change", "least_change_taken_as_resolved": "27%"}, "mean bond length": {"bar": "missed, with an error in a change of 2.7% among films, against a bar of 2% and 22% for predicting no change", "least_change_taken_as_resolved": "4%"}, "mean coordination number": {"bar": "missed, with an error in a change of 13% (15% among films), against a bar of 10% and 69% for predicting no change", "least_change_taken_as_resolved": "17%"}}, "failed": {"refractive index": "an error in a change of 76%, against a bar of 3.5% and 18% for predicting no change"}}, "caution": "Some of these results are doubtful; see the notes after them.", "density_g_per_cm3": {"mean": 2.037, "standard_error": 0.0, "cells": 5}, "youngs_modulus_gpa": {"mean": 122.829, "standard_error": 5.738, "cells": 5}, "refractive_index": {"mean": 2.809, "standard_error": 0.033, "cells": 2}, "static_dielectric_constant": {"mean": 10.556, "standard_error": 0.057, "cells": 2}, "mean_coordination": {"mean": 3.598, "standard_error": 0.033, "cells": 5}, "mean_bond_length_angstrom": {"mean": 1.766, "standard_error": 0.002, "cells": 5}, "formation_energy_ev_per_atom": {"mean": 0.206, "standard_error": 0.011, "cells": 5}, "pressure_gpa": {"mean": -0.452, "standard_error": 0.889, "cells": 5}, "reuss_lower_bound_on_youngs_modulus_gpa": 105.667, "neighbours": {"C": {"C": {"number": 1.783, "median_distance_angstrom": 1.444}, "H": {"number": 0.506, "median_distance_angstrom": 1.095}, "Si": {"number": 1.146, "median_distance_angstrom": 1.896}}, "H": {"C": {"number": 0.924, "median_distance_angstrom": 1.095}, "Si": {"number": 0.076, "median_distance_angstrom": 1.489}}, "Si": {"C": {"number": 2.791, "median_distance_angstrom": 1.896}, "H": {"number": 0.101, "median_distance_angstrom": 1.489}, "Si": {"number": 1.101, "median_distance_angstrom": 2.38}}}, "notes_on_the_results": {"known_limit": "A later test found that the cells of amorphous C₅₁H₂₈Si₂₁ at 2.037 g/cm³ (a packing of 82) have partly unmixed. On average, Si is 40% of the atoms in a cell's richer half and 6% in the other, where a random mix would give about 27% and 15%. The means over the cells may therefore depend on their size, and needn't be a uniform film's. ", "remarks": ["1 of the 6 melts ended with crystallites or stacked layers, and is left out.", "Cell 2 gave no response to a field. Its ε∞ was very uneven or far too large, as a level in the gap can make it, and is left out.", "Cell 3 gave no response to a field. Its gap in r²SCAN is under 0.25 eV, which is too narrow for a finite field.", "HSE06's highest filled and lowest empty levels at Γ, which may be a defect's, lie 0.89, 0.41, 0.24, 1.00 eV apart in the cells. It puts the six levels on each side of the gap 0.52 eV further apart, on average, than r²SCAN does.", "The cells' own indices are 2.776, 2.842.", "These cells' mean spectrum absorbs at the index's wavelength (α is about 100,000 cm⁻¹), so that figure is the real part."]}, "run_times": ["melt and quenches on learned NEPs in LAMMPS, and an anneal on PET-MAD-S 1.6, 6 runs (121 to 126 atoms): 4,216 to 7,573 s each on 4 vCPUs (AMD EPYC, Intel Xeon).", "r²SCAN+rVV10 relaxation in VASP, 5 runs (121 to 126 atoms): 393 to 686 s each on 16 vCPUs (AMD EPYC, Intel Xeon).", "r²SCAN response to a field in VASP, 3 runs (122 to 126 atoms): 1,165 to 1,721 s each on 16 vCPUs (AMD EPYC, Intel Xeon).", "r²SCAN response to a field in VASP (again, by damped steps, as the Born charges had missed their sum rule) (123 atoms): 6,641 s on 16 vCPUs (Intel Xeon).", "r²SCAN+rVV10 force constants in VASP, 3 runs (122 to 126 atoms): 359 to 765 s each on 16 vCPUs (AMD EPYC, Intel Xeon).", "r²SCAN+rVV10 elastic constants in VASP, 5 runs (121 to 126 atoms): 702 to 1,385 s each on 16 vCPUs (AMD EPYC, Intel Xeon).", "HSE06 levels in VASP, 4 runs (122 to 126 atoms): 76 to 918 s each on 16 vCPUs (AMD EPYC, Intel Xeon).", "r²SCAN optical spectrum in VASP, 4 runs (122 to 126 atoms): 368 to 1,039 s each on 16 vCPUs (AMD EPYC, Intel Xeon).", "r²SCAN response to a field in VASP, with no result: 100 s on 16 vCPUs (AMD EPYC)."]}